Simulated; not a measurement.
{"material": "amorphous Sc₂O₃", "defect": "Yb in place of Sc", "method": "These results are calculated by density functional theory, in the hybrid HSE06 unless a key names another functional. The film is modelled by 6 periodic cells, with no surface, which were chosen from 11 for a low energy and a wide gap. First the learned potential PET-MAD-S 1.6 quenched them from the melt at about 300 K/ps, with springs to keep hot anions from pairing. r²SCAN then aged each by keeping whichever of over 100 local disturbances lowered it, and r²SCAN+rVV10 relaxed it to zero stress. Plain r²SCAN then relaxed its atoms once more. Each site is a random Sc atom of a cell. The film only relaxes about the defect, and isn't melted or annealed with it, so an impurity that was there during growth may be bonded otherwise. Our plane-wave PAW DFT code relaxed each charge at fixed volume and spin, first in r²SCAN (500 eV) from distorted starts and from the neighbouring charges' structures, and then in HSE06 (450 eV) from the best of those, at Γ. Spin–orbit coupling and zero-point motion are left out. Charged cells have Kumagai and Oba's correction, and vertical levels that of Gake et al., both in our own code, with the film's dielectric constants from perturbation theory in r²SCAN, at Γ in one to three of its cells.", "known_error": "In our tests, mostly on vacancies, H and main-group guests in oxides and nitrides, a site's thermodynamic level in HSE06 moved by 0.05 eV in VASP at the same structures (root mean square), by 0.2 in a cell four times as large, and by 0.2 with 60% more starts, which moved a mean of six sites by 0.1. Most hardly moved, and a few by 1 eV or more. Those starts moved HSE06's vertical levels by 0.4 eV, and formation energies in both HSE06 and r²SCAN by 0.2, apart from two sites in Si₃N₄. Where we compared them, HSE06's gaps of such cells lay from about 1.5 eV under measured ones (SiO₂ and AlN) to about 1 over (Nb₂O₅), so whether a level near an edge is in a real film's gap isn't settled.", "check_against_measurements": "In HSE06, eleven vertical levels in amorphous oxides were 0.9 eV from measured absorption, photoemission and detrapping energies (root mean square), which misses our bar of 0.6, though an absorption also has the attraction that these leave out. The error in a change was 1.2 eV, against 2.1 for predicting none. HSE06's thermodynamic levels in two silicate glasses failed against redox potentials in melts: under 80% of pairs were in order, and changes were worse than predicting none. A melt compensates each charge and these cells don't, and the errors follow the defect's charge, by about 1 eV for each unit.", "warnings": ["Where a relaxed state has an unpaired hole on the film's anions, its spin was only tried parallel to the 4f shell's."], "definitions": "A level is the Fermi level at which two relaxed charges are equal in energy, whatever barrier lies between them. A vertical level keeps the atoms of its first charge, and has no attraction between electron and hole. Each method's edges are its own highest filled and lowest empty levels of the same cell with nothing added. They can be tail states, and they and the film's own traps can lie on the miscoordinated atoms that a fast quench leaves. U is the level at which a charge gains an electron less that at which it loses one. It is given only at sites where every carrier is on or beside the defect, and the spin on the Yb changes in both steps with no bond between anions made or broken, so its mean needn't be the difference of the mean levels. A carrier counts as spread if under about half of it lies in a sphere of 15 atoms' volume. So small a cell can't hold a shallow, hydrogen-like state. A state with no unpaired electron is spin-restricted. Each method has its own state of each charge, which is the lowest that it found, except that one with a spread carrier has to be 0.7 eV lower to count, and one with a carrier trapped elsewhere 0.5 eV. Charges that weren't tried can be lower, as the film itself can trap further carriers. A bond is any contact within 0.45 Å of the covalent radii's sum that no third atom bridges at over 80°. Formation energies have the Fermi level at the method's own valence edge, and exchange atoms with fcc Yb and hcp Sc. They leave out what the glass itself gained, where undoing the defect shows a gain. If the Yb held all the change, its formal valence would be the charge plus 3. An atom's spin or share is that in its Voronoi cell.", "charges_tried": ["+1", "0", "−1"], "site": "6 of 6", "place_angstrom": [0.98, 6.3, 1.9], "bonds_of_the_Sc_that_was_there_in_r2scan": "O at 1.99, O at 2.03, O at 2.08, O at 2.08, O at 2.15 Å", "the_host_cells_atoms_by_number_of_bonds_in_r2scan": {"O": {"3": 11, "4": 47, "5": 5}, "Sc": {"5": 11, "6": 26, "7": 5}}, "structure_before_relaxing_made_from_the_r2scan_host": {"lattice_angstrom": [[10.749, 0.004, 0.119], [0.006, 10.828, -0.389], [0.119, -0.389, 11.073]], "positions_angstrom": {"O1": [7.87, 3.09, 1.65], "O2": [8.05, 6.37, 4.39], "O3": [10.41, 5.9, 5.78], "O4": [9.61, 8.1, 2.52], "O5": [0.47, 0.42, 10.65], "O6": [5.82, 0.09, 9.94], "O7": [10.68, 8.54, 6.09], "O8": [8.49, 8.98, 4.66], "O9": [9.65, 0.44, 4.93], "O10": [7.33, 9.63, 2.13], "O11": [8.49, 6.71, 7.61], "O12": [3.04, 10.02, 10.82], "O13": [5.06, 10.69, 5.31], "O14": [1.41, 7.15, 3.74], "O15": [2.46, 1.36, 5.03], "O16": [10.0, 0.78, 2.23], "O17": [8.26, 1.19, 7.16], "O18": [8.86, 2.32, 9.85], "O19": [8.72, 3.81, 4.57], "O20": [0.76, 10.02, 3.03], "O21": [8.19, 4.95, 10.36], "O22": [0.47, 8.38, 8.57], "O23": [3.87, 9.91, 2.3], "O24": [2.87, 8.77, 5.28], "O25": [8.31, 9.67, 8.05], "O26": [4.74, 6.94, 1.35], "O27": [3.66, 5.22, 3.93], "O28": [5.63, 8.47, 4.0], "O29": [10.45, 9.1, -0.01], "O30": [10.24, 5.45, 3.1], "O31": [7.9, 7.93, 10.43], "O32": [3.59, 4.81, 8.78], "O33": [10.65, 6.36, 0.24], "O34": [5.71, 0.81, 1.76], "O35": [0.77, 2.86, 8.81], "O36": [5.37, 4.53, 0.22], "O37": [4.52, 6.53, 6.08], "O38": [5.31, 8.5, 7.76], "O39": [2.96, -0.4, 8.24], "O40": [6.33, 2.83, 9.13], "O41": [6.06, 6.21, 9.04], "O42": [3.1, 2.01, 10.81], "O43": [4.62, 3.0, 5.43], "O44": [2.4, 5.02, 1.35], "O45": [8.42, 0.02, 10.83], "O46": [0.68, 5.55, 8.78], "O47": [0.11, 0.12, 7.93], "O48": [1.96, 4.44, 5.77], "O49": [3.23, 2.32, 8.07], "O50": [1.15, 3.18, 3.33], "O51": [1.83, 8.14, 1.21], "O52": [6.68, 4.62, 6.57], "O53": [9.13, 4.09, 7.77], "O54": [2.13, 7.05, 7.15], "O55": [10.56, 2.51, 5.88], "O56": [5.52, 8.52, 10.67], "O57": [10.68, 3.56, 0.59], "O58": [6.91, 1.3, 4.12], "O59": [7.58, 6.55, 1.63], "O60": [3.23, 7.63, 9.7], "O61": [6.18, 4.54, 3.26], "O62": [4.07, 2.88, 2.43], "O63": [1.91, 1.2, 2.07], "Sc64": [10.06, 7.41, 4.41], "Sc65": [0.09, 4.18, 4.66], "Sc66": [9.51, 1.89, 0.65], "Sc67": [7.46, 0.83, 9.07], "Sc68": [2.32, 8.95, 3.33], "Sc69": [8.28, 4.92, 2.87], "Sc70": [6.18, 2.53, 2.78], "Sc71": [9.14, 7.6, 0.65], "Sc72": [4.33, 9.62, 9.21], "Sc73": [4.37, 3.19, 9.66], "Sc74": [5.67, 10.42, 3.31], "Sc75": [9.24, 10.09, 2.96], "Sc76": [8.39, 1.95, 5.29], "Sc77": [3.9, 1.34, 6.37], "Sc78": [4.17, 6.64, 8.16], "Sc79": [3.02, 3.25, 4.24], "Sc80": [0.97, 10.42, 0.84], "Sc81": [5.35, 4.88, 5.12], "Sc82": [6.25, 6.8, 0.02], "Sc83": [10.0, 2.2, 7.77], "Sc84": [7.33, 7.86, 3.26], "Sc85": [7.17, 3.7, -0.13], "Sc86": [10.22, 4.27, 10.02], "Sc87": [4.82, 8.74, 5.77], "Sc88": [7.22, 7.95, 8.52], "Sc89": [1.62, 9.13, 6.96], "Sc90": [6.76, 10.26, 0.19], "Sc91": [7.28, 4.61, 8.44], "Sc92": [1.68, 3.15, 1.28], "Sc93": [10.01, 9.87, 9.41], "Sc94": [1.87, 1.11, 9.23], "Sc95": [1.27, 7.26, 10.09], "Sc96": [8.44, 5.31, 6.04], "Sc97": [4.36, 5.07, 1.99], "Sc98": [3.74, 8.54, 0.66], "Sc99": [0.73, 1.2, 3.98], "Sc100": [2.01, 4.13, 7.79], "Sc101": [3.73, 1.02, 1.32], "Sc102": [9.27, 10.05, 6.22], "Sc103": [10.61, 6.81, 7.54], "Sc104": [2.6, 6.42, 5.29], "Yb105": [0.98, 6.3, 1.9]}}, "gap_in_hse06_ev": 5.51, "gap_in_r2scan_ev": 4.24, "levels": [{"charges": "+1/0", "above_valence_edge_in_hse06_ev": 0.46, "below_conduction_edge_in_hse06_ev": 5.05, "above_valence_edge_in_r2scan_ev": 0.25, "notes_on_hse06": ["Here the spin changes on the atoms beside the Yb, and hardly on the Yb itself."]}, {"charges": "0/−1", "above_valence_edge_in_hse06_ev": 4.69, "below_conduction_edge_in_hse06_ev": 0.82, "above_valence_edge_in_r2scan_ev": 3.19}], "vertical_levels": [{"from_charge": "+1", "to_charge": "0", "above_valence_edge_in_hse06_ev": 1.85, "below_conduction_edge_in_hse06_ev": 3.66}, {"from_charge": "0", "to_charge": "−1", "above_valence_edge_in_hse06_ev": 5.65, "below_conduction_edge_in_hse06_ev": -0.14, "notes_on_hse06": ["Here it lies within the conduction band."]}, {"from_charge": "−1", "to_charge": "0", "above_valence_edge_in_hse06_ev": 3.63, "below_conduction_edge_in_hse06_ev": 1.88}], "states_in_hse06": [{"charge": "+1", "unpaired_electrons": 2, "carriers": "on or beside the defect", "lowest_of_the_charges_tried_at_fermi_levels": "below 0.46 eV", "formation_energy_in_r2scan_ev": 1.0, "correction_included_in_hse06_ev": 0.22, "bonds_of_the_added_Yb": "O at 2.09, O at 2.15, O at 2.16, O at 2.16, O at 2.20, O at 2.80 Å", "atoms_with_most_spin": [{"atom": "Yb105", "spin": 0.99}, {"atom": "O30", "spin": 0.81, "from_the_added_atom_angstrom": 2.2, "bonds": "Sc at 2.13, Yb at 2.20, Sc at 2.26, Sc at 2.75 Å"}], "other_minima": [{"uncorrected_energy_over_this_in_hse06_ev": -0.47, "unpaired_electrons": 2, "carriers": "some trapped elsewhere in the film"}, {"uncorrected_energy_over_this_in_hse06_ev": 0.4, "unpaired_electrons": 2}], "unpaired_electrons_tried_in_either_method": [2], "starts": {"HSE06": 3, "r²SCAN": 10}, "largest_force_ev_per_angstrom": 0.048, "relaxed_positions_of_atoms_that_moved_over_0.15_angstrom": {"O2": [8.22, 6.37, 4.3], "O30": [10.22, 5.23, 3.04], "O44": [2.49, 4.92, 1.24], "Sc64": [10.09, 7.55, 4.5], "Sc69": [8.12, 4.86, 2.86]}}, {"charge": "0", "unpaired_electrons": 1, "carriers": "on or beside the defect", "lowest_of_the_charges_tried_at_fermi_levels": "above 0.46 eV and below 4.69 eV", "formation_energy_in_r2scan_ev": 1.25, "bonds_of_the_added_Yb": "O at 2.10, O at 2.11, O at 2.17, O at 2.18, O at 2.24, O at 2.85 Å", "atoms_with_most_spin": [{"atom": "Yb105", "spin": 0.99}], "unpaired_electrons_tried_in_either_method": [1], "starts": {"HSE06": 1, "r²SCAN": 8}, "largest_force_ev_per_angstrom": 0.039, "relaxed_positions_of_atoms_that_moved_over_0.15_angstrom": {"O44": [2.5, 4.91, 1.26]}}, {"charge": "−1", "unpaired_electrons": 0, "carriers": "on or beside the defect", "lowest_of_the_charges_tried_at_fermi_levels": "above 4.69 eV", "formation_energy_in_r2scan_ev": 4.44, "correction_included_in_hse06_ev": -0.04, "bonds_of_the_added_Yb": "O at 2.20, O at 2.22, O at 2.27, O at 2.28, O at 2.36 Å", "unpaired_electrons_tried_in_either_method": [0], "starts": {"HSE06": 1, "r²SCAN": 10}, "largest_force_ev_per_angstrom": 0.04, "relaxed_positions_of_atoms_that_moved_over_0.15_angstrom": {"O30": [10.12, 5.46, 3.22], "O33": [10.55, 6.4, 0.08], "O44": [2.62, 4.79, 1.1], "Yb105": [1.06, 6.16, 1.84]}}]}